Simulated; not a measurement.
{"formula": "Sr2NiRh3Ga4", "space_group": "P-4m2", "property": "plasma frequency and Fermi velocity", "method": {"name": "r²SCAN", "program": "The DFT code and BoltzTraP2 26.3.1", "known_error": "In our tests on 28 metals, its plasma frequencies missed the measured ones by 13% in the median and were mostly too high, most of all in the magnets Fe and FeSn, at 1.7 and 2.6 times the measured."}, "notes": ["BoltzTraP2 interpolated the bands from 126 irreducible k-points. The sums over the Fermi surface are at 300 K, without spin–orbit coupling. The plasma frequency is Drude's, unscreened. All electrons are taken to have one mean free path λ, which isn't calculated. Correlations that make electrons heavier are left out."], "values": {"plasma_frequency_eV": 3.74, "rms_fermi_velocity_1e5_m_per_s": 5.01, "resistivity_times_mean_free_path_1e-16_ohm_m2": 18.4, "lowest_plasma_frequency_eV": 3.03, "highest_plasma_frequency_eV": 4.04, "resistivity_times_mean_free_path_along_best_axis_1e-16_ohm_m2": 15.7, "resistivity_times_mean_free_path_along_worst_axis_1e-16_ohm_m2": 28.1}, "structure": {"cell": {"a": 4.266, "c": 10.236}, "sites": [["Sr", "2g", 0, 0.5, 0.2441], ["Ni", "1a", 0, 0, 0], ["Rh", "1b", 0.5, 0.5, 0], ["Rh", "2g", 0, 0.5, 0.6289], ["Ga", "1c", 0.5, 0.5, 0.5], ["Ga", "1d", 0, 0, 0.5], ["Ga", "2g", 0, 0.5, 0.879]], "relaxed_in": "r²SCAN", "starting_structure": "a calculated one from the Alexandria database"}, "ground_state": {"method": "r²SCAN", "program": "dft", "energy_above_hull_meV_per_atom": 56, "magnetic_order": "none"}, "notes_on_the_results": {"notes": ["The plasma frequency is 4.04 eV in the ab plane and 3.03 along c, with a root mean square of 3.74. On their own k-mesh, these sums have 0.40 states per eV and atom at the Fermi level.", "The resistivity times λ is 15.7 × 10⁻¹⁶ Ω m² in the ab plane and 28.1 along c, with a harmonic mean of 18.4."]}, "run_times": {"this_property": ["r²SCAN single point with band energies (10 atoms, 256 k-points, bands at 50 k-points): 31 s on 4 vCPUs (AMD EPYC).", "r²SCAN single point with band energies, 2 runs (10 atoms, 256 k-points): 15 s (bands at 126 k-points) and 31 s (bands at 320 k-points) on 16 vCPUs (AMD EPYC).", "BoltzTraP2, band interpolation and Boltzmann transport, 2 runs (10 atoms, 10 bands): 5 s (126 irreducible k-points) and 7 s (50 irreducible k-points) on 4 vCPUs (AMD EPYC).", "Together these used 15 vCPU-minutes."]}}